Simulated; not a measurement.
{"formula": "Co5NiPt6", "space_group": "Immm", "property": "electric field gradients and quadrupole couplings", "method": {"name": "r²SCAN", "program": "our DFT code", "known_error": "These runs use our DFT code's usual PAW data, as the ground state did."}, "notes": ["The gradients are for atoms at rest. Vzz is the tensor's principal value of largest size. A coupling is the size of eQVzz/h, for the isotope's tabulated quadrupole moment Q (Stone, IAEA, INDC(NDS)-0833, 2021). A site's number counts its element's sites in the structure's order.", "Spin–orbit coupling is left out, which can move the gradients at and beside Pt. In our tests it moved some heavy elements' by next to nothing, and Bi's in Bi₂Se₃ by over half.", "The gradients are those of the magnetic state, whose order, uneven filling of the orbitals or slight distortion can give a site a gradient or an asymmetry that the structure's symmetry forbids. Where it makes a site's atoms differ, the largest is given. An NQR line leaves out the hyperfine field of that order, which would split it.", "The remaining notes are on the crystal's structure and ground state.", "r²SCAN puts the magnetic metals Cr, Fe and Co too low in energy beside many of their compounds, so one that has been made can seem unstable, most of all where that element is among its competing phases.", "r²SCAN can give a metal moments that are too large, or that the real one lacks, and can choose the wrong order."], "caution": "Some of these results are doubtful; see the notes after them.", "structure": {"cell": {"a": 3.824, "b": 7.408, "c": 11.318}, "sites": [["Co", "2a", 0, 0, 0], ["Co", "4i", 0, 0, 0.3309], ["Co", "4j", 0.5, 0, 0.1663], ["Ni", "2d", 0.5, 0, 0.5], ["Pt", "4h", 0, 0.2484, 0.5], ["Pt", "8l", 0, 0.2507, 0.1667]], "relaxed_in": "r²SCAN", "starting_structure": "a calculated one from the Alexandria database"}, "values": {"sites": {"Co1": {"Vzz_1e21_V_per_m2": -3.46, "asymmetry": 0.07, "isotope": "59Co", "quadrupole_coupling_size_MHz": 35.1, "highest_NQR_line_MHz": 7.53}, "Co2": {"Vzz_1e21_V_per_m2": -5.43, "asymmetry": 0.58, "isotope": "59Co", "quadrupole_coupling_size_MHz": 55.2, "highest_NQR_line_MHz": 11.4}, "Co3": {"Vzz_1e21_V_per_m2": -5.71, "asymmetry": 0.4, "isotope": "59Co", "quadrupole_coupling_size_MHz": 58.0, "highest_NQR_line_MHz": 12.2}, "Ni": {"Vzz_1e21_V_per_m2": 0.9, "asymmetry": 0.77, "isotope": "61Ni", "quadrupole_coupling_size_MHz": 3.53, "highest_NQR_line_MHz": 1.93}, "Pt1": {"Vzz_1e21_V_per_m2": 9.24, "asymmetry": 0.15, "Vzz_axis": "along b"}, "Pt2": {"Vzz_1e21_V_per_m2": 8.36, "asymmetry": 0.23, "Vzz_axis": "along b"}}}, "ground_state": {"method": "r²SCAN", "program": "our DFT code", "energy_above_hull_meV_per_atom": 3, "magnetic_order": "ferromagnetic"}, "notes_on_the_results": {"notes": ["By Löwdin's projections in our DFT code, Pt1's d orbitals hold 9.03 electrons, and dxy + dx²−y² − (dxz + dyz)/2 − dz² is −0.06, with z along the axis of Vzz; Pt2's d orbitals hold 9.03 electrons, and dxy + dx²−y² − (dxz + dyz)/2 − dz² is −0.07, with z along the axis of Vzz. These counts move charge from anions to cations, so they compare only between sites with like neighbours, and to about 0.03 electron. A positive imbalance makes Vzz more positive, but uneven p orbitals, which aren't counted, often outweigh it.", "The gradient at Pt1 and Pt2 is what is left of large parts that cancel.", "The gradient at Ni is less sure than the known error says. In our repeats of gradients over 0.3 × 10²¹ V/m² that passed our other checks, our DFT code's and VASP's sizes differed by over a quarter at 17 of 48 sites of Ni, against 4% of the sites of most other elements.", "At Co1, Co2, Co3 and Ni, a coarser mesh of k-points may change the gradient by up to a quarter, or by 0.04 × 10²¹ V/m² where it is small.", "We haven't compared a gradient at Pt1 and Pt2 with measurement, so the known error doesn't cover it."]}, "run_times": {"this_property": ["Our DFT code, r²SCAN single point with electric field gradients, 3 runs (12 atoms, 1,152 k-points, spin-polarised): 76 s to 8.0 min each on 16 vCPUs (Intel Xeon), summing to 11 min.", "Our DFT code, r²SCAN search for the lowest filling of the orbitals with electric field gradients (12 atoms, 1,152 k-points, spin-polarised): 18 min on 16 vCPUs (Intel Xeon).", "Our DFT code, r²SCAN single point with electric field gradients on a coarser k-mesh as a check (12 atoms, 540 k-points, spin-polarised): 2.6 min on 4 vCPUs (Intel Xeon).", "Our DFT code, r²SCAN single point (12 atoms, 648 k-points, spin-polarised): 91 s on 16 vCPUs (Intel Xeon).", "Together these used 8.3 vCPU-hours."]}}